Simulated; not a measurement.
{"formula": "Sc2Zn3Ga4", "space_group": "Cmce", "property": "relaxed structure and formation energy", "method": {"name": "r²SCAN", "program": "dft", "known_error": "On alloys and other crystals with few anions or none in our tests, it missed measured formation enthalpies by 0.05 eV per atom and volumes by 1.5% on average. Its competing phases and elements may have used any of our builds. Put on one zero, their energies agreed within 0.13 meV per atom in nine of ten, but about one magnetic run in fifty ended in another state."}, "notes": ["A learned potential took the relaxation's first steps, and DFT finished it. No distortion of lower symmetry was looked for, except any that an order of spins or orbitals brings, so the crystal may be unstable against one.", "The hull is built from a list of measured and predicted phases of these elements, in the same method. Most of those were relaxed by a learned potential and then loosely by DFT, which in a few left the potential's cell as it was.", "In our tests the cohesive energies of 22 transition metals missed by 0.4 eV per atom on average, and a compound carries its elements' errors in proportion.", "The states at the Fermi level are averaged over about 0.1 eV.", "A label such as Zn1 counts that element's sites, in the structure's order.", "The formation energy is relative to hcp Sc (ferromagnetic in r²SCAN, unlike the real metal; the moments lower that metal by about 40 meV per Sc atom), hcp Zn and α-Ga.", "Our list of phases has no other structure of this formula, so none was compared."], "structure": {"cell": {"a": 5.525, "b": 14.787, "c": 7.368}, "sites": [["Sc", "8f", 0, 0.1017, 0.3968], ["Zn", "4a", 0, 0, 0], ["Zn", "8e", 0.25, 0.263, 0.25], ["Ga", "8e", 0.25, 0.4362, 0.25], ["Ga", "8f", 0, 0.1709, 0.0191]], "relaxed_in": "r²SCAN", "before_relaxation": {"source": "a calculated one from the Alexandria database", "space_group": "Cmce", "cell": {"a": 5.549, "b": 14.914, "c": 7.496}, "sites": [["Sc", "8f", 0, 0.1027, 0.3977], ["Zn", "4a", 0, 0, 0], ["Zn", "8e", 0.25, 0.2648, 0.25], ["Ga", "8e", 0.25, 0.438, 0.25], ["Ga", "8f", 0, 0.1718, 0.0223]]}}, "values": {"formation_energy_eV_per_atom": -0.38, "energy_above_hull_meV_per_atom": 72, "cohesive_energy_eV_per_atom": 3.03, "band_gap_eV": 0.0, "states_at_fermi_level_per_eV_per_atom": 0.35, "unenhanced_sommerfeld_coefficient_mJ_per_K2_per_mol_of_atoms": 0.82, "density_g_per_cm3": 6.23, "volume_Å3_per_atom": 16.72, "magnetic_order": "none", "dimensions_of_bonding": 3, "is_polar": false, "nearest_neighbours_Å": {"Zn–Ga": 2.49, "Sc–Zn": 2.96}, "neighbours": {"Sc": "7 Zn at 2.96 to 3.56 Å, 8 Ga (7 at 2.97 to 3.01 and 1 at 3.48 Å) and 3 Sc (1 at 3.37 and 2 at 3.51 Å)", "Zn1": "6 Ga (4 at 2.49 and 2 at 2.53 Å) and 6 Sc (4 at 3.24 and 2 at 3.29 Å) [icosahedron]", "Zn2": "5 Ga (1 at 2.56, 2 at 2.58 and 2 at 2.61 Å), 2 Zn at 2.76 Å and 4 Sc (2 at 2.96 and 2 at 3.56 Å)", "Ga1": "3 Zn (2 at 2.49 and 1 at 2.56 Å), 4 Ga (2 at 2.76 and 2 at 2.89 Å) and 4 Sc (2 at 3.00 and 2 at 3.01 Å)", "Ga2": "5 Zn (1 at 2.53, 2 at 2.58 and 2 at 2.61 Å), 2 Ga at 2.89 Å and 4 Sc (1 at 2.97, 2 at 3.01 and 1 at 3.48 Å)"}, "lowest_mixture_of_other_formulas": [{"formula": "Sc2ZnGa5", "space_group": "Pbam", "share_of_atoms": 0.661, "formation_energy_eV_per_atom": -0.519, "structure_is_from": "Alexandria"}, {"formula": "Sc2Zn17", "space_group": "R-3m", "share_of_atoms": 0.245, "formation_energy_eV_per_atom": -0.212, "structure_is_by_analogy": true}, {"formula": "ScZnGa", "space_group": "P6_3mc", "share_of_atoms": 0.093, "formation_energy_eV_per_atom": -0.617, "structure_is_from": "our own calculations"}], "energy_above_that_mixture_meV_per_atom": 72}, "notes_on_the_results": {"notes": ["No lower state came from starting with parallel or opposed spins."]}, "run_times": {"relaxation_and_ground_state": ["The learned potential PET-MAD, first guess at the structure, which DFT may not use (18 atoms): 12 s on 4 vCPUs (Intel Xeon).", "r²SCAN single point, 2 runs (18 atoms): 25 s (120 k-points, light settings) and 37 s (36 k-points, spin-polarised) on 4 vCPUs (Intel Xeon).", "r²SCAN single point, 9 runs: from 14 s (18 atoms, 120 k-points, spin-polarised, light settings) to 27 s (36 atoms, 60 k-points, spin-polarised, light settings) on 16 vCPUs (Intel Xeon), summing to 2.9 min.", "r²SCAN relaxation, 2 runs (18 atoms): 17 s (144 k-points, 5 steps) and 25 s (320 k-points, 4 steps) on 16 vCPUs (AMD EPYC).", "r²SCAN single point with band energies (18 atoms, 160 k-points, bands at 152 k-points): 34 s on 16 vCPUs (Intel Xeon).", "Together these used 71 vCPU-minutes."]}}